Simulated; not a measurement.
{"step": "Rh(Cp)* → Rh* + (Cp)*", "abbreviations": {"Cp": "cyclopentadienyl, C5H5"}, "face": "MnP-type RhSi(011)", "about": "Part of a network of reactions for the thermal atomic layer deposition of RhSi on itself. The slab was cut from the crystal at rev-vdW-DF2's lattice (a = 5.570, b = 3.107, c = 6.393 Å), and is 7.0 Å thick, with its lowest 50% of atoms held and Si outermost. In rev-vdW-DF2 it had the lowest surface energy of 38 endings of 9 low-index faces that aren't polar, each in its smallest cell, at chemical potentials midway between those of the film's equilibria with its two neighbouring solids. In rev-vdW-DF2's tests of this slab with Cl, CO and an adatom, a finer k-mesh than the energies' moved an energy of adsorption by up to 0.02 eV (1.2%), and more held layers by 0.05 eV (3.8%), where the percentages are of those energies' mean size. The film is taken to be this form of the crystal, though it may grow in another, or be amorphous.", "method": "Plane-wave PAW DFT in our DFT code. rev-vdW-DF2 made the structures and vibrations, from starts that learned potentials proposed, and r²SCAN+rVV10, optB88-vdW and RPBE are single points on those structures. optB88-vdW is close kin to rev-vdW-DF2, so their agreement shows little, and RPBE has no dispersion, so it binds large fragments too weakly. A star marks what is adsorbed. Each fragment is alone in its cell on a clean face, where a film that grows is crowded and rough. Energies are electronic, with no zero-point energy unless they say so. The slab is Rh48Si48, with its lowest 48 atoms held, in a cell of 1.58 nm² by 25 Å, with a dipole correction. Its k-mesh is 2×2 shifted for structures and 2×2 shifted for energies, which are extrapolated from a Gaussian smearing of 0.2 eV. Each energy had a search for lower electronic states. rev-vdW-DF2's also tested for a magnet, and the other methods have spin only where it found one. Wavenumbers are with the slab held still, so by the reduced mass the stretch of a bond to one of its atoms is too low, by up to about half where that atom is much the lighter. Reactants and products are each at their lowest found, and apart, from runs that aren't among those timed here. Atoms count as bonded within 1.22 times the sum of their covalent radii plus 0.1 Å, and hollows of different stacking aren't told apart.", "search": "The learned potential PET-MAD began 64 scans, and refined the lowest. Another learned potential climbed from 32 copies of the lowest tops. DFT tried 2 of the lowest paths, and a lower one may exist. Moves between sites and conformers are taken to be faster than the step. One calculator jumped between all these structures, which is the likely cause of any warning on its trajectory's energy.", "known_errors": ["Against 15 barriers of small molecules on Ru, Rh, Ir and NiAl, derived from measurements (three are those of functionals that match molecular beams, one of them RPBE), the mean absolute error was 0.41 eV (46% of the mean size) in rev-vdW-DF2, 0.50 (55%) in r²SCAN+rVV10, 0.35 (39%) in optB88-vdW and 0.16 (18%) in RPBE. On average rev-vdW-DF2 put the 7 from the gas 0.56 eV (77%) too low, the 5 splittings on the surface 0.29 eV (31%) too low and the 3 recombinations 0.28 eV (22%) too high. In rev-vdW-DF2, 29 differences between them of over 0.2 eV (0.87 on average) were 58% off, and 86% had the right sign. So rev-vdW-DF2 missed our pass mark (0.2 eV and 25%, with differences under 50% off and 85% right in sign). RPBE met it. Trends between faces are barely tested. No measured case had a halogen, a precursor or a large ligand, or was on Mo or a silicide.", "In all 26 whole reactions that were checked against tabulated enthalpies (of metal halides, carbonyls and RuO₄), all four methods put the way from the gaseous precursor to the film too far uphill, by a mean 1.6 to 1.9 eV a molecule (47% to 57% of the mean size). Their spread doesn't show this error, and how it's shared among the steps is unknown.", "A random 162 steps were searched again on PET-MAD alone, about three times as hard and from another seed. In rev-vdW-DF2 its top was over 0.1 eV lower (about 14% of a typical barrier) in 24, and that much higher in 11. Only 10 of the lower ones were converged saddles that lead to the products, and those were at most 0.5 eV lower.", "As a test of the program alone, VASP made r²SCAN+rVV10 single points on the same structures for 1099 steps of smaller fragments without spin. Its barriers differed from our DFT code's by a mean 0.004 eV (0.6% of their mean size), and by at most 0.03."], "outcome": "The top is a saddle that was converged on DFT's forces, with a negative curvature along its mode. DFT relaxations from its two sides gave the structures before and after it. Those could stop at 0.05 eV/Å, so either may be a shelf and no true minimum. It's the highest point of a path of several stages, not all of which DFT followed. The reactants are still whole on both sides of this saddle, so it only changes how they're bound. A further search went on from there towards the products, and its top lies 0.51 eV lower in rev-vdW-DF2, though that is no converged saddle.", "top_above_the_reactants_eV": {"rev-vdW-DF2": 1.83, "r²SCAN+rVV10": 1.95, "optB88-vdW": 1.71, "RPBE": 2.06, "range": "0.35 eV, 19% of their mean size (0.24 eV without RPBE)"}, "reaction_energy_eV": {"rev-vdW-DF2": 1.25, "r²SCAN+rVV10": 1.46, "optB88-vdW": 1.15, "RPBE": 1.6, "range": "0.45 eV, 33% of their mean size (0.31 eV without RPBE)", "signs": "agree"}, "rates": {"about": "By transition-state theory, at kT/h over the highest in free energy of the top and the two sides, with no tunnelling, diffusion or count of equivalent paths. Where two fragments meet, a constant is per site, and is to be multiplied by both coverages. The adsorbate's atoms vibrate harmonically on a rigid slab, with imaginary modes and those under 50 cm⁻¹ raised to that, which understates the entropy of what is loosely bound.", "°C": [200, 300, 400], "forward": {"rev-vdW-DF2_zero_point_change_to_the_top_eV": -0.05, "rev-vdW-DF2_prefactor_over_the_top_at_300_°C_per_s": "1.1e+12", "log10_rate_constant_per_s": {"rev-vdW-DF2": [-7.0, -3.6, -1.3], "r²SCAN+rVV10": [-8.2, -4.7, -2.2], "optB88-vdW": [-5.7, -2.6, -0.4], "RPBE": [-9.4, -5.6, -3.0], "range": [3.7, 3.0, 2.6], "range_without_RPBE": [2.5, 2.1, 1.8]}}, "backward": {"rev-vdW-DF2_zero_point_change_to_the_top_eV": -0.02, "rev-vdW-DF2_prefactor_over_the_top_at_300_°C_per_s": "1.4e+12", "log10_rate_constant_per_s": {"rev-vdW-DF2": [6.2, 7.2, 8.0], "r²SCAN+rVV10": [7.1, 8.0, 8.6], "optB88-vdW": [6.5, 7.5, 8.2], "RPBE": [7.5, 8.4, 8.9], "range": [1.3, 1.2, 0.9], "range_without_RPBE": [0.9, 0.8, 0.6]}}}, "in_rev-vdW-DF2": {"apart": {"Rh(Cp)*": "Rh to 2 Rh and 2 Si", "Rh*": "Rh to 4 Rh and 2 Si", "(Cp)*": "C to 1 Si"}, "along_the_path": {"before": {"eV_against_the_top_on_the_structures_mesh": -1.8, "parting_Rh1–C6_Å": 2.23, "bonded": "Rh to 2 Rh and 2 Si"}, "top": {"eV_against_the_top_on_the_structures_mesh": 0.0, "parting_Rh1–C6_Å": 2.13, "bonded": "Rh to 1 Rh and 2 Si; C to 1 Si"}, "after": {"eV_against_the_top_on_the_structures_mesh": -0.64, "parting_Rh1–C6_Å": 2.21, "bonded": "Rh to 2 Rh and 2 Si; C to 1 Si"}}, "at_the_top": {"bonds_to_the_slab_Å": {"Rh1–Si(s)": [2.31, 2.67], "Rh1–Rh(s)": [2.58], "C8–Si(s)": [2.02]}, "own_bonds_Å": {"Rh1–C4": 2.27, "C2–C4": 1.45, "Rh1–C6": 2.13, "C4–C6": 1.42, "C6–C8": 1.5, "C2–C10": 1.37, "C8–C10": 1.48}, "bader_charge_e": -0.78, "bader_charges_e": {"Rh1": -0.25, "C2": -0.04, "C4": -0.08, "C6": -0.1, "C8": -0.49, "C10": -0.07}, "work_function_eV": {"clean": 4.84, "with_it": 4.49}, "d_band_centre_of_the_bonded_atoms_when_clean_eV": -2.06, "moment_of_the_cell_μB": 0.38, "largest_move_of_a_slab_atom_Å": 0.36, "wavenumbers_cm-1": "32i 61 87 117 152 184 202 282 351 546 607 725 744 773 794 839 879 882 925 954 1007 1031 1081 1215 1249 1336 1357 1462 3012 3048 3086 3100 3119", "structure_Å": "Rh1 0.00 0.00 1.55; C2 2.18 -2.00 2.63; H3 2.14 -3.09 2.64; C4 1.14 -1.13 3.15; H5 0.36 -1.46 3.84; C6 1.57 0.21 2.97; H7 1.24 1.08 3.55; C8 2.87 0.20 2.23; H9 3.65 0.91 2.53; C10 3.21 -1.24 2.13; H11 4.15 -1.62 1.72; Rh(s) 0.13 0.33 -1.01; Si(s) 2.30 0.64 0.34; Si(s) -0.14 -1.86 0.19"}}, "run_times": ["a search for a fragment's poses with the learned potential PET-MAD (107 atoms): 421 s on 16 vCPUs (AMD EPYC).", "a search for a step's saddles with the learned potential PET-MAD, 2 runs (107 atoms): 1,564 to 4,195 s each on 16 vCPUs (AMD EPYC).", "rev-vdW-DF2 search for a saddle and its ends in our DFT code, with the learned potential PET-MAD choosing the steps, 2 runs (107 atoms): 1,786 to 3,175 s each on 16 vCPUs (AMD EPYC).", "rev-vdW-DF2 relaxation of a slab in our DFT code (96 atoms): 34 s on 16 vCPUs (AMD EPYC).", "rev-vdW-DF2 single point on a slab in our DFT code, with a search for lower electronic states, 3 runs (96 to 107 atoms): 30 to 415 s each on 16 vCPUs (AMD EPYC).", "r²SCAN+rVV10 single point on a slab in our DFT code, with a search for lower electronic states, 2 runs (96 to 107 atoms): 138 to 350 s each on 16 vCPUs (AMD EPYC).", "optB88-vdW single point on a slab in our DFT code, with a search for lower electronic states, 2 runs (96 to 107 atoms): 26 to 534 s each on 16 vCPUs (AMD EPYC, Intel Xeon).", "RPBE single point on a slab in our DFT code, with a search for lower electronic states, 2 runs (96 to 107 atoms): 19 to 335 s each on 16 vCPUs (AMD EPYC).", "searches for saddles and their ends with a learned potential, and not DFT (107 atoms): 11 s on one shared H100.", "rev-vdW-DF2 force constants of an adsorbate by finite differences in our DFT code, 2 runs (107 atoms): 1,187 to 1,849 s each on 16 vCPUs (AMD EPYC)."]}